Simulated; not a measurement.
{"formula": "CaIr4B4", "space_group": "P4_2/n", "property": "Bader charges", "method": {"name": "r²SCAN, with Bader's analysis of the density", "program": "our DFT code", "known_error": "In our tests on over 100 crystals, our DFT code's and VASP's mean charges of an element differed by 0.01 e in the median, and by about 0.3 e at most, in perchlorates, where our DFT code's match a calculation with all the electrons."}, "notes": ["A Bader charge is not an oxidation state: in a salt it's usually smaller, and in an alloy it also counts how the atoms share the space.", "Our own script averages the atoms' charges, and gives any maximum of the density on a bond between two like atoms of a non-metal or metalloid to those atoms.", "Electrons between the atoms, as in an electride, count as an atom's unless the density has a maximum there.", "The values leave out spin–orbit coupling."], "values": {"mean_charges_e": {"Ca": 1.47, "Ir": -0.54, "B": 0.17}, "mean_basin_volumes_Å3": {"Ca": 12.7, "Ir": 17.9, "B": 7.5}}, "structure": {"origin_choice": 2, "cell": {"a": 7.592, "c": 3.968}, "sites": [["Ca", "2a", 0.25, 0.25, 0.25], ["Ir", "8g", 0.0957, 0.6381, 0.1412], ["B", "8g", 0.0282, 0.9069, 0.1408]], "relaxed_in": "r²SCAN", "starting_structure": "a calculated one from the Alexandria database"}, "ground_state": {"method": "r²SCAN", "program": "our DFT code", "energy_above_hull_meV_per_atom": 0, "magnetic_order": "none"}, "run_times": {"this_property": ["Our DFT code, r²SCAN single point with Bader charges (18 atoms, 400 k-points): 29 s on 16 vCPUs (AMD EPYC)."]}}